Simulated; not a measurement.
{"molecule": "SiMe2Ph", "what": "The cross section and rate for the ionisation of dimethyl(phenyl)silicon by electrons, with its polarisability, in the gas", "formula": "C8H11Si", "ligands": {"Me": "methyl", "Ph": "phenyl"}, "about": "Each species is calculated as one molecule in vacuum, in its lowest form found. Molecules are chosen to fill series, and some have never been made.", "series": ["The ions of MMe2Ph, in the gas", "The ions of SiPhX2, in the gas", "The ions of SiMe2X, in the gas", "The ions of SiMeₙPh, in the gas"], "method": {"structure": "The lowest form found of the neutral, a doublet, from starts that the learned potential OrbMol-v2 proposed. It was relaxed in ωB97X-D3(BJ), in PySCF.", "cross_section": "The binary-encounter-Bethe (BEB) model of Kim and Rudd (Phys. Rev. A 50, 3954), a formula with no fitted constant, on the binding and kinetic energies of Hartree–Fock orbitals from PySCF 2.15.1. Those are in def2-TZVP. The level with the largest share (96%) of the orbital that ωB97X-D3(BJ)'s ion lacks is moved to ωB97M-V's vertical ionisation energy, as is any that lies above that, and the others keep Hartree–Fock's energies, which are often too deep. The rates depend strongly on those levels, so they're rougher than the peak. It's the total over all the ions that a collision gives, but leaves out excitation followed by autoionisation. Orbitals of like energies are listed together. Atoms beyond Ne have that basis uncontracted, and SBKJC core potentials, after Huo and Kim (Chem. Phys. Lett. 319, 576). Ionisation from those cores is left out.", "on_G₀W₀'s_levels": "The same sum, on ωB97X-D3(BJ)'s orbitals in that basis, with their binding energies from PySCF's G₀W₀ (density-fitted, by analytic continuation), and with no level moved. Each estimates a band of the photoelectron spectrum, without spin–orbit coupling, though beyond about 20 eV a real band often breaks up into satellites. Levels that DFT puts deeper than 40 eV only keep DFT's energies, and are marked so. A level's make-up is Löwdin's, in the free atoms' orbitals. Each spin has levels of its own, which only roughly stand for the ion's multiplets.", "dipole_and_polarisability": "ωB97M-V without its VV10 term, in PySCF, with all electrons in x2c-TZVPPall and diffuse functions. The polarisability is the electronic part alone, from the dipole in small static fields."}, "checks_against_measurements": ["On 13 measured peak cross sections of main-group molecules (etchants, CO2 and halides of Si, Ga, Ge and Sn), BEB on Hartree–Fock's levels is off by a mean of 1.54 Å² (20.6%), and it misses the limits that were set beforehand (20% in values, 50% in their differences, and 85% of those with the right sign). Its mean signed error is -9.8%, and its largest is 3.71 Å². Its differences between related molecules are 38% off, and 10 of the 11 that are clearly not zero have the right sign. On those 13, BEB on G₀W₀'s levels is off by 22.7%, and misses the limits too. On 7 more (alcohols, oxides of nitrogen and C2H2), which are too few to judge, the two are off by 12.5% and 20.6%, or 16.1% and 19.5% with a rough value for SiMe4.", "The rates, and the cross sections away from the peak, aren't checked.", "On 240 measured photoelectron bands up to 20 eV, of 50 small closed-shell molecules with no metal (matched in order), G₀W₀ is off by a mean of 0.24 eV (1.6%) and at most 1.0 eV, which passes the limit of 3% that was set beforehand. On 58 measured first bands of closed shells, many with heavy atoms, G₀W₀ is off by a mean of 0.15 eV (1.3%) and at most 0.5 eV, which passes the limit of 3% that was set beforehand. Radicals' aren't checked.", "On 16 measured polarisabilities (of hydrides, halides, three metallocenes and OsO4), ωB97M-V is off by a mean of 0.31 Å³ (3.6%), which passes the limit of 6% that was set beforehand, as do its trends. It had no case like this one, so this counts as unchecked."], "vertical_ionisation_energy_eV": {"ωB97M-V": 6.71, "PBE0-D3(BJ)": 6.84, "r²SCAN-D4": 6.86, "B2GP-PLYP-D3(BJ)": 6.75, "CCSD(T)": 6.87}, "Hartree–Fock_orbitals_[binding_eV,kinetic_eV,electrons]": [[7.9, 20.4, 1, "moved to the ionisation energy"], [9.6, 28.8, 3], [9.9, 26.7, 1], [11.8, 34.4, 2], [11.9, 28.4, 2], [13.3, 36.8, 2], [13.7, 24.3, 2], [14.3, 32.5, 2], [14.7, 26.3, 4], [15.3, 24.2, 3], [15.5, 24.8, 1], [15.8, 31.9, 2], [16.4, 29.0, 2], [16.8, 38.8, 2], [17.3, 31.1, 1], [17.7, 27.2, 1], [19.1, 24.3, 2], [22.2, 38.4, 4], [25.1, 33.0, 2], [25.9, 30.9, 2], [27.5, 41.4, 4], [31.1, 39.0, 2], [305.4, 435.9, 16]], "BEB_cross_section_Å²": {"8 eV": 0.294, "10 eV": 0.813, "12 eV": 1.81, "15 eV": 3.84, "20 eV": 8.48, "30 eV": 15.2, "50 eV": 20.7, "70 eV": 21.7, "100 eV": 20.9, "200 eV": 16.3, "500 eV": 9.43, "1000 eV": 5.68}, "its_peak": {"eV": 70, "Å²": 21.7}, "BEB_rate_coefficient_for_Maxwellian_electrons_m³_per_s": {"kT = 2 eV": {"value": 1.2e-15, "with_the_methods'_highest_and_lowest_ionisation_energies": [1.1e-15, 1.2e-15]}, "kT = 3 eV": {"value": 6.5e-15, "with_the_methods'_highest_and_lowest_ionisation_energies": [6.2e-15, 6.5e-15]}, "kT = 5 eV": {"value": 3.4e-14, "with_the_methods'_highest_and_lowest_ionisation_energies": [3.3e-14, 3.4e-14]}, "kT = 10 eV": {"value": 1.6e-13, "with_the_methods'_highest_and_lowest_ionisation_energies": [1.6e-13, 1.6e-13]}}, "on_G₀W₀'s_levels": {"G₀W₀_levels_[binding_eV,kinetic_eV,electrons,make-up]": [[7.2, 20.8, 1, "57% Si 3p, 23% C 2p"], [9.2, 29.7, 3, "97% C 2p"], [9.5, 28.0, 1, "86% C 2p"], [10.7, 35.1, 2, "70% C 2p"], [11.1, 29.5, 2, "70% C 2p"], [12.2, 37.2, 2, "68% C 2p, 29% H 1s"], [12.6, 26.3, 2, "89% C 2p"], [13.0, 32.6, 2, "72% C 2p, 22% H 1s"], [13.9, 27.0, 4, "60% C 2p, 37% H 1s"], [14.4, 24.6, 4, "60% C 2p, 32% H 1s"], [14.4, 32.7, 2, "71% C 2p, 25% H 1s"], [14.9, 38.8, 2, "94% C 2p"], [15.0, 31.1, 2, "58% C 2p, 26% H 1s"], [15.8, 28.4, 2, "44% C 2p, 26% H 1s"], [17.3, 24.6, 2, "62% C 2p, 22% H 1s"], [19.4, 39.1, 4, "51% C 2p, 30% C 2s"], [22.1, 33.9, 2, "52% C 2s, 37% H 1s"], [22.6, 32.1, 2, "51% C 2s, 32% H 1s"], [23.4, 41.6, 4, "58% C 2s, 26% C 2p"], [26.2, 39.5, 2, "72% C 2s"], [279.5, 435.4, 16, "99% C 1s", "DFT's"]], "BEB_cross_section_Å²": {"8 eV": 0.163, "10 eV": 0.791, "12 eV": 2.02, "15 eV": 4.71, "20 eV": 10.3, "30 eV": 18.0, "50 eV": 23.7, "70 eV": 24.5, "100 eV": 23.4, "200 eV": 18.1, "500 eV": 10.4, "1000 eV": 6.26}, "its_peak": {"eV": 68, "Å²": 24.5}, "BEB_rate_coefficient_for_Maxwellian_electrons_m³_per_s": {"kT = 2 eV": 1.2e-15, "kT = 3 eV": 7.2e-15, "kT = 5 eV": 4e-14, "kT = 10 eV": 1.9e-13}, "agreement": "Its first level, at 7.15 eV, is 7% above ωB97M-V's vertical ionisation energy. Its peak is 13% above that on Hartree–Fock's levels, and its rate at kT = 3 eV is 12% above theirs."}, "in_ωB97M-V": {"dipole_moment_D": 0.64, "mean_polarisability_Å³": 19.5}, "atoms_in_ωB97X-D3(BJ)_Å": "Si 0.000 0.000 0.000; C 1.106 -0.292 -1.491; H 0.512 -0.296 -2.417; H 1.862 0.510 -1.570; H 1.636 -1.254 -1.429; C -1.009 1.571 -0.213; H -0.344 2.452 -0.243; H -1.727 1.714 0.608; H -1.578 1.540 -1.154; C 2.220 -0.639 1.686; C 2.965 -0.608 2.865; C 2.510 0.130 3.961; C 1.307 0.834 3.869; C 0.566 0.799 2.688; C 1.009 0.067 1.570; H 2.593 -1.221 0.838; H 3.907 -1.161 2.931; H 3.093 0.156 4.886; H 0.946 1.413 4.724; H -0.374 1.358 2.634", "run_times": ["ωB97X-D3(BJ) relaxations of a neutral species, with its vibrations, and its single points in four functionals and with spin–orbit coupling, and its ions at that structure, its Hartree–Fock orbitals and its dipole in small fields, in PySCF (20 atoms): 1,281 s on 8 vCPUs (AMD EPYC).", "ωB97X-D3(BJ) single points of a neutral and its cation, with the neutral's Hartree–Fock orbitals and G0W0 levels, in PySCF (20 atoms): 268 s on 8 vCPUs (AMD EPYC)."]}